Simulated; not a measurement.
{"formula": "CaLa2Pd4Sb3", "space_group": "P-4m2", "property": "Bader charges", "method": {"name": "r²SCAN, with Bader's analysis of the density", "program": "our DFT code", "known_error": "In our tests on over 100 crystals, our DFT code's and VASP's mean charges of an element differed by 0.01 e in the median, and by about 0.3 e at most, in perchlorates, where our DFT code's match a calculation with all the electrons."}, "notes": ["Sites are numbered by element in the order of the structure's list, and are given only where an element's atoms differ by 0.05 e or more.", "A Bader charge is not an oxidation state: in a salt it's usually smaller, and in an alloy it also counts how the atoms share the space.", "Our own script averages the atoms' charges, and gives any maximum of the density on a bond between two like atoms of a non-metal or metalloid to those atoms.", "Electrons between the atoms, as in an electride, count as an atom's unless the density has a maximum there.", "The values leave out spin–orbit coupling."], "structure": {"cell": {"a": 4.546, "c": 11.384}, "sites": [["Ca", "1a", 0, 0, 0], ["La", "2g", 0, 0.5, 0.2839], ["Pd", "1c", 0.5, 0.5, 0.5], ["Pd", "1d", 0, 0, 0.5], ["Pd", "2g", 0, 0.5, 0.8564], ["Sb", "1b", 0.5, 0.5, 0], ["Sb", "2g", 0, 0.5, 0.6292]], "relaxed_in": "r²SCAN", "starting_structure": "a calculated one from the Alexandria database"}, "values": {"mean_charges_e": {"Ca": 1.31, "La": 1.58, "Pd": -0.81, "Sb": -0.4}, "charges_of_unlike_sites_e": {"Pd1": -0.64, "Pd2": -0.6, "Pd3": -1.0, "Sb1": -0.66, "Sb2": -0.27}, "mean_basin_volumes_Å3": {"Ca": 13.5, "La": 24.1, "Pd": 23.2, "Sb": 26.9}}, "ground_state": {"method": "r²SCAN", "program": "our DFT code", "energy_above_hull_meV_per_atom": 91, "magnetic_order": "none"}, "run_times": {"this_property": ["Our DFT code, r²SCAN single point with Bader charges (10 atoms, 384 k-points): 51 s on 4 vCPUs (Intel Xeon)."]}}